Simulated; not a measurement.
{"material": "amorphous Sc₀.₈Hf₀.₂O₁.₃₇N₀.₁₅ on GaN", "family": "amorphous insulators on GaN and silicon carbide", "design": {"channel": "GaN", "host": "Sc", "guest": "Hf", "share": 0.2, "nitrogen": 0.1}, "what": "one periodic stack of amorphous Sc₀.₈Hf₀.₂O₁.₃₇N₀.₁₅ and GaN(0001), with two interfaces", "formula": "Ga120Hf9Sc36H18N128O69", "method": "Quenched from the melt with the learned potential PET-MAD, and partly relaxed in r²SCAN with the channel's inner planes held. The barriers use this stack's line-up, HSE06 edges for the channel, and dielectric-dependent PBE0 edges for the vibrating glass. The channel is two mirrored halves, whose backs are capped with hydrogen and face each other across a gap.", "check_against_measurements": {"summary": "Barriers for holes were compared with 18 photoemission values from three groups, mostly of simple oxides on GaN. A change of insulator within one group's values was 0.63 eV off, against 1.03 eV for predicting no change, but among the metal oxides alone it was hardly better than predicting no change. Barriers for electrons failed the same check (1.6 eV off, no better than no change), and oxynitrides, the interface's own dipole and the other properties are unchecked.", "properties": {"barrier for holes": {"bar": "missed, with an error in a change of 0.63 eV, where 0.5 was allowed and predicting no change gives 1.03", "least_change_taken_as_resolved": "0.65 eV"}}, "failed": {"barrier for electrons": "an error in a change of 1.63 eV, against a bar of 0.50 and 1.60 for predicting no change"}}, "known_limit": "Against 12 measured cases on GaN and SiC, ten of this method's conduction edges were within about 0.8 eV, as often high as low. MgO's was about 3 eV too low, and that of an oxide of Al and Ti 1.5 eV too high. So a change in the barrier for electrons between insulators was no better than predicting none.", "caveats": ["By our own rule, a cell is partly crystallised if its cations' strongest Bragg peak is over half a perfect crystal's. Glassy ones have 0.15 to 0.4 of it, and some lie between.", "The hybrid's gaps of these glasses can miss those of real films by about 2 eV either way. Silica's is 9.9 eV against a measured 8.9 (Afanas'ev and Stesmans, 2000), and MgO's barriers on GaN are 2.3 eV for holes and 0.1 for electrons, against a measured 1.2 and 2.8 (Supardan and colleagues, 2019)."], "quench_ps": 13.8, "partly_crystallised": false, "strongest_bragg_peak_of_the_cations": 0.378, "barriers_ev": {"electrons": 1.844, "holes": 0.039}, "r2scan_gap_at_one_k_point_ev": 1.144, "largest_force_left_ev_angstrom": 0.406, "structure_from_learned_potential": {"lattice_angstrom": [[9.567, 5.524, 0.0], [-9.567, 5.524, 0.0], [0.0, 0.0, 47.084]], "sites_fractional": [["Ga", 0.0045, 0.5, 0.5951], ["Ga", 0.171, 0.8338, 0.595], ["Ga", 0.0053, 0.9996, 0.5949], ["Ga", 0.1726, 0.3342, 0.5954], ["Ga", 0.3373, 0.668, 0.5949], ["Ga", 0.3387, 0.1693, 0.5954], ["Ga", 0.5063, 0.5025, 0.5952], ["Ga", 0.6702, 0.834, 0.5937], ["Ga", 0.5049, 0.0009, 0.5944], ["Ga", 0.6749, 0.3371, 0.5946], ["Ga", 0.8376, 0.6674, 0.5953], ["Ga", 0.8393, 0.1673, 0.5937], ["N", 0.1703, 0.6673, 0.5821], ["N", 0.3382, 0.0028, 0.582], ["N", 0.1723, 0.1686, 0.5819], ["N", 0.3378, 0.501, 0.5823], ["N", 0.5019, 0.8338, 0.5812], ["N", 0.506, 0.3355, 0.5824], ["N", 0.6699, 0.6674, 0.5814], ["N", 0.8386, 1.0, 0.5816], ["N", 0.6718, 0.1678, 0.5817], ["N", 0.8401, 0.5014, 0.5814], ["N", 0.0048, 0.8337, 0.5819], ["N", 0.0062, 0.3334, 0.5817], ["Ga", 0.1669, 0.6667, 0.5406], ["Ga", 0.3338, 0.0004, 0.5405], ["Ga", 0.1676, 0.1672, 0.5406], ["Ga", 0.3339, 0.5, 0.5406], ["Ga", 0.4999, 0.8333, 0.5401], ["Ga", 0.5007, 0.3336, 0.5407], ["Ga", 0.667, 0.6664, 0.5403], ["Ga", 0.8341, 0.9999, 0.5402], ["Ga", 0.6671, 0.1668, 0.5403], ["Ga", 0.8343, 0.5003, 0.5404], ["Ga", 0.0005, 0.8331, 0.5406], ["Ga", 0.0012, 0.3336, 0.5403], ["N", 0.0, 0.5, 0.5271], ["N", 0.1667, 0.8333, 0.5271], ["N", 0.0, 0.0, 0.5271], ["N", 0.1667, 0.3333, 0.5271], ["N", 0.3333, 0.6667, 0.5271], ["N", 0.3333, 0.1667, 0.5271], ["N", 0.5, 0.5, 0.5271], ["N", 0.6667, 0.8333, 0.5271], ["N", 0.5, 0.0, 0.5271], ["N", 0.6667, 0.3333, 0.5271], ["N", 0.8333, 0.6667, 0.5271], ["N", 0.8333, 0.1667, 0.5271], ["Ga", 0.0, 0.5, 0.4856], ["Ga", 0.1667, 0.8333, 0.4856], ["Ga", 0.0, 0.0, 0.4856], ["Ga", 0.1667, 0.3333, 0.4856], ["Ga", 0.3333, 0.6667, 0.4856], ["Ga", 0.3333, 0.1667, 0.4856], ["Ga", 0.5, 0.5, 0.4856], ["Ga", 0.6667, 0.8333, 0.4856], ["Ga", 0.5, 0.0, 0.4856], ["Ga", 0.6667, 0.3333, 0.4856], ["Ga", 0.8333, 0.6667, 0.4856], ["Ga", 0.8333, 0.1667, 0.4856], ["N", 0.1667, 0.6667, 0.472], ["N", 0.3333, 1.0, 0.472], ["N", 0.1667, 0.1667, 0.472], ["N", 0.3333, 0.5, 0.472], ["N", 0.5, 0.8333, 0.472], ["N", 0.5, 0.3333, 0.472], ["N", 0.6667, 0.6667, 0.472], ["N", 0.8333, 1.0, 0.472], ["N", 0.6667, 0.1667, 0.472], ["N", 0.8333, 0.5, 0.472], ["N", 0.0, 0.8333, 0.472], ["N", 1.0, 0.3333, 0.472], ["Ga", 0.1667, 0.6667, 0.4304], ["Ga", 0.3333, 1.0, 0.4304], ["Ga", 0.1667, 0.1667, 0.4304], ["Ga", 0.3333, 0.5, 0.4304], ["Ga", 0.5, 0.8333, 0.4304], ["Ga", 0.5, 0.3333, 0.4304], ["Ga", 0.6667, 0.6667, 0.4304], ["Ga", 0.8333, 1.0, 0.4304], ["Ga", 0.6667, 0.1667, 0.4304], ["Ga", 0.8333, 0.5, 0.4304], ["Ga", 0.0, 0.8333, 0.4304], ["Ga", 1.0, 0.3333, 0.4304], ["N", 0.0, 0.5, 0.4168], ["N", 0.1667, 0.8333, 0.4168], ["N", 0.0, 0.0, 0.4168], ["N", 0.1667, 0.3333, 0.4168], ["N", 0.3333, 0.6667, 0.4168], ["N", 0.3333, 0.1667, 0.4168], ["N", 0.5, 0.5, 0.4168], ["N", 0.6667, 0.8333, 0.4168], ["N", 0.5, 0.0, 0.4168], ["N", 0.6667, 0.3333, 0.4168], ["N", 0.8333, 0.6667, 0.4168], ["N", 0.8333, 0.1667, 0.4168], ["Ga", 0.0, 0.5, 0.3753], ["Ga", 0.1667, 0.8333, 0.3753], ["Ga", 0.0, 0.0, 0.3753], ["Ga", 0.1667, 0.3333, 0.3753], ["Ga", 0.3333, 0.6667, 0.3753], ["Ga", 0.3333, 0.1667, 0.3753], ["Ga", 0.5, 0.5, 0.3753], ["Ga", 0.6667, 0.8333, 0.3753], ["Ga", 0.5, 0.0, 0.3753], ["Ga", 0.6667, 0.3333, 0.3753], ["Ga", 0.8333, 0.6667, 0.3753], ["Ga", 0.8333, 0.1667, 0.3753], ["N", 0.1667, 0.6667, 0.3617], ["N", 0.3333, 1.0, 0.3617], ["N", 0.1667, 0.1667, 0.3617], ["N", 0.3333, 0.5, 0.3617], ["N", 0.5, 0.8333, 0.3617], ["N", 0.5, 0.3333, 0.3617], ["N", 0.6667, 0.6667, 0.3617], ["N", 0.8333, 1.0, 0.3617], ["N", 0.6667, 0.1667, 0.3617], ["N", 0.8333, 0.5, 0.3617], ["N", 0.0, 0.8333, 0.3617], ["N", 1.0, 0.3333, 0.3617], ["H", 0.3333, 1.0, 0.34], ["H", 0.1667, 0.1667, 0.34], ["H", 0.3333, 0.5, 0.34], ["H", 0.5, 0.8333, 0.34], ["H", 0.6667, 0.6667, 0.34], ["H", 0.6667, 0.1667, 0.34], ["H", 0.8333, 0.5, 0.34], ["H", 0.0, 0.8333, 0.34], ["H", 1.0, 0.3333, 0.34], ["Ga", 0.0022, 0.5002, 0.996], ["Ga", 0.157, 0.8311, 0.0004], ["Ga", 0.9981, 0.0047, 0.9997], ["Ga", 0.1722, 0.3328, 0.999], ["Ga", 0.3312, 0.6797, 0.9967], ["Ga", 0.3366, 0.1577, 0.9961], ["Ga", 0.499, 0.5046, 0.9979], ["Ga", 0.6676, 0.8367, 0.9994], ["Ga", 0.496, 0.9978, 0.0068], ["Ga", 0.6649, 0.3356, 0.0062], ["Ga", 0.8286, 0.6718, 0.9995], ["Ga", 0.8333, 0.1685, 0.0001], ["N", 0.1609, 0.6661, 0.0129], ["N", 0.3277, 0.9937, 0.0149], ["N", 0.1732, 0.1667, 0.0125], ["N", 0.3324, 0.5084, 0.0113], ["N", 0.4998, 0.8339, 0.0146], ["N", 0.4955, 0.3321, 0.0122], ["N", 0.6624, 0.666, 0.0138], ["N", 0.8332, 0.0041, 0.0143], ["N", 0.6638, 0.1674, 0.0141], ["N", 0.8351, 0.5022, 0.0116], ["N", 0.9948, 0.8366, 0.014], ["N", 0.0047, 0.3374, 0.0123], ["Ga", 0.1664, 0.6663, 0.0544], ["Ga", 0.3309, 0.9993, 0.0561], ["Ga", 0.1674, 0.1665, 0.0543], ["Ga", 0.3331, 0.5016, 0.0538], ["Ga", 0.4997, 0.8309, 0.0559], ["Ga", 0.4968, 0.3331, 0.055], ["Ga", 0.6659, 0.6663, 0.0549], ["Ga", 0.8336, 0.0001, 0.0552], ["Ga", 0.6678, 0.1666, 0.0567], ["Ga", 0.8365, 0.5027, 0.055], ["Ga", 0.9995, 0.8343, 0.0551], ["Ga", 0.0019, 0.3351, 0.0542], ["N", 0.0, 0.5, 0.0688], ["N", 0.1667, 0.8333, 0.0688], ["N", 0.0, 0.0, 0.0688], ["N", 0.1667, 0.3333, 0.0688], ["N", 0.3333, 0.6667, 0.0688], ["N", 0.3333, 0.1667, 0.0688], ["N", 0.5, 0.5, 0.0688], ["N", 0.6667, 0.8333, 0.0688], ["N", 0.5, 0.0, 0.0688], ["N", 0.6667, 0.3333, 0.0688], ["N", 0.8333, 0.6667, 0.0688], ["N", 0.8333, 0.1667, 0.0688], ["Ga", 0.0, 0.5, 0.1103], ["Ga", 0.1667, 0.8333, 0.1103], ["Ga", 0.0, 0.0, 0.1103], ["Ga", 0.1667, 0.3333, 0.1103], ["Ga", 0.3333, 0.6667, 0.1103], ["Ga", 0.3333, 0.1667, 0.1103], ["Ga", 0.5, 0.5, 0.1103], ["Ga", 0.6667, 0.8333, 0.1103], ["Ga", 0.5, 0.0, 0.1103], ["Ga", 0.6667, 0.3333, 0.1103], ["Ga", 0.8333, 0.6667, 0.1103], ["Ga", 0.8333, 0.1667, 0.1103], ["N", 0.1667, 0.6667, 0.1239], ["N", 0.3333, 1.0, 0.1239], ["N", 0.1667, 0.1667, 0.1239], ["N", 0.3333, 0.5, 0.1239], ["N", 0.5, 0.8333, 0.1239], ["N", 0.5, 0.3333, 0.1239], ["N", 0.6667, 0.6667, 0.1239], ["N", 0.8333, 1.0, 0.1239], ["N", 0.6667, 0.1667, 0.1239], ["N", 0.8333, 0.5, 0.1239], ["N", 0.0, 0.8333, 0.1239], ["N", 1.0, 0.3333, 0.1239], ["Ga", 0.1667, 0.6667, 0.1655], ["Ga", 0.3333, 1.0, 0.1655], ["Ga", 0.1667, 0.1667, 0.1655], ["Ga", 0.3333, 0.5, 0.1655], ["Ga", 0.5, 0.8333, 0.1655], ["Ga", 0.5, 0.3333, 0.1655], ["Ga", 0.6667, 0.6667, 0.1655], ["Ga", 0.8333, 1.0, 0.1655], ["Ga", 0.6667, 0.1667, 0.1655], ["Ga", 0.8333, 0.5, 0.1655], ["Ga", 0.0, 0.8333, 0.1655], ["Ga", 1.0, 0.3333, 0.1655], ["N", 0.0, 0.5, 0.1791], ["N", 0.1667, 0.8333, 0.1791], ["N", 0.0, 0.0, 0.1791], ["N", 0.1667, 0.3333, 0.1791], ["N", 0.3333, 0.6667, 0.1791], ["N", 0.3333, 0.1667, 0.1791], ["N", 0.5, 0.5, 0.1791], ["N", 0.6667, 0.8333, 0.1791], ["N", 0.5, 0.0, 0.1791], ["N", 0.6667, 0.3333, 0.1791], ["N", 0.8333, 0.6667, 0.1791], ["N", 0.8333, 0.1667, 0.1791], ["Ga", 0.0, 0.5, 0.2206], ["Ga", 0.1667, 0.8333, 0.2206], ["Ga", 0.0, 0.0, 0.2206], ["Ga", 0.1667, 0.3333, 0.2206], ["Ga", 0.3333, 0.6667, 0.2206], ["Ga", 0.3333, 0.1667, 0.2206], ["Ga", 0.5, 0.5, 0.2206], ["Ga", 0.6667, 0.8333, 0.2206], ["Ga", 0.5, 0.0, 0.2206], ["Ga", 0.6667, 0.3333, 0.2206], ["Ga", 0.8333, 0.6667, 0.2206], ["Ga", 0.8333, 0.1667, 0.2206], ["N", 0.1667, 0.6667, 0.2342], ["N", 0.3333, 1.0, 0.2342], ["N", 0.1667, 0.1667, 0.2342], ["N", 0.3333, 0.5, 0.2342], ["N", 0.5, 0.8333, 0.2342], ["N", 0.5, 0.3333, 0.2342], ["N", 0.6667, 0.6667, 0.2342], ["N", 0.8333, 1.0, 0.2342], ["N", 0.6667, 0.1667, 0.2342], ["N", 0.8333, 0.5, 0.2342], ["N", 0.0, 0.8333, 0.2342], ["N", 1.0, 0.3333, 0.2342], ["H", 0.3333, 1.0, 0.2559], ["H", 0.1667, 0.1667, 0.2559], ["H", 0.3333, 0.5, 0.2559], ["H", 0.5, 0.8333, 0.2559], ["H", 0.6667, 0.6667, 0.2559], ["H", 0.6667, 0.1667, 0.2559], ["H", 0.8333, 0.5, 0.2559], ["H", 0.0, 0.8333, 0.2559], ["H", 1.0, 0.3333, 0.2559], ["Sc", 0.317, 0.6819, 0.8219], ["N", 0.6841, 0.1692, 0.6807], ["O", 0.522, 0.3476, 0.6776], ["Sc", 0.7167, 0.8292, 0.7136], ["Sc", 0.5506, 0.7012, 0.8749], ["Sc", 0.031, 0.9129, 0.8835], ["Sc", 0.1597, 0.3038, 0.8219], ["O", 0.3568, 0.0688, 0.792], ["O", 0.12, 0.3784, 0.9118], ["O", 0.6708, 0.6875, 0.6817], ["Sc", 0.1832, 0.5794, 0.9293], ["N", 0.1246, 0.7054, 0.7845], ["O", 0.1651, 0.7248, 0.9096], ["O", 0.8556, 0.6998, 0.7945], ["Sc", 0.1525, 0.0651, 0.7208], ["O", 0.2143, 0.9844, 0.9068], ["O", 0.653, 0.7757, 0.7994], ["Sc", 0.6948, 0.17, 0.765], ["O", 0.8455, 0.1633, 0.6338], ["N", 0.3331, 0.7407, 0.9581], ["Sc", 0.7024, 0.5414, 0.6621], ["Sc", 0.0299, 0.6797, 0.6967], ["O", 0.0295, 0.016, 0.6338], ["Sc", 0.8157, 0.2571, 0.8228], ["O", 0.9095, 0.7662, 0.9086], ["O", 0.518, 0.8422, 0.6821], ["Hf", 0.3423, 0.428, 0.9303], ["Sc", 0.3137, 0.8379, 0.8759], ["O", 0.1758, 0.6891, 0.8455], ["N", 0.67, 0.8458, 0.9606], ["Sc", 0.3209, 0.1747, 0.8711], ["O", 0.8265, 0.7779, 0.7398], ["O", 0.0409, 0.162, 0.7331], ["Hf", 0.9842, 0.7581, 0.7611], ["O", 0.5152, 0.0046, 0.6342], ["Sc", 0.5183, 0.6764, 0.6573], ["O", 0.5467, 0.4644, 0.7795], ["O", 0.333, 0.0027, 0.8562], ["O", 0.5457, 0.6968, 0.7352], ["O", 0.1503, 0.9342, 0.7501], ["O", 0.7701, 0.0996, 0.7959], ["Sc", 0.4824, 0.1286, 0.8268], ["Sc", 0.965, 0.2004, 0.9385], ["O", 0.3467, 0.5101, 0.6809], ["O", 0.6248, 0.61, 0.8486], ["O", 0.844, 0.02, 0.6835], ["O", 0.0712, 0.8771, 0.6917], ["Hf", 0.1978, 0.3221, 0.7553], ["O", 0.6971, 0.0236, 0.7307], ["N", 0.4743, 0.9351, 0.9098], ["O", 0.3234, 0.5007, 0.8262], ["O", 0.8222, 0.6532, 0.6328], ["O", 0.831, 0.6896, 0.9606], ["Sc", 0.1872, 0.1067, 0.9369], ["Hf", 0.5115, 0.7941, 0.9337], ["O", 0.3688, 0.0086, 0.6806], ["Sc", 0.1707, 0.989, 0.6576], ["O", 0.2728, 0.2789, 0.7896], ["O", 0.1777, 0.3076, 0.9588], ["O", 0.3375, 0.6678, 0.6349], ["Sc", 0.8784, 0.182, 0.7161], ["Sc", 0.5138, 0.0124, 0.7144], ["Sc", 0.0311, 0.229, 0.8805], ["O", 0.015, 0.0636, 0.9068], ["O", 0.9896, 0.2887, 0.8431], ["Sc", 0.9773, 0.6798, 0.9382], ["O", 0.5034, 0.5038, 0.6353], ["Sc", 0.6294, 0.9303, 0.8184], ["O", 0.212, 0.5072, 0.7424], ["Hf", 0.0254, 0.4884, 0.7686], ["Hf", 0.3536, 0.3424, 0.6634], ["O", 0.7395, 0.9056, 0.8506], ["Sc", 0.5191, 0.1787, 0.6592], ["Sc", 0.1743, 0.501, 0.6594], ["O", 0.653, 0.8417, 0.6324], ["O", 0.8324, 0.2006, 0.9627], ["Sc", 0.6563, 0.6633, 0.7685], ["O", 0.3128, 0.2425, 0.7358], ["O", 0.1493, 0.1714, 0.8548], ["O", 0.6384, 0.2483, 0.7962], ["O", 0.92, 0.4611, 0.8052], ["N", 0.3466, 0.1003, 0.9586], ["O", 0.484, 0.489, 0.9594], ["O", 0.8747, 0.3172, 0.745], ["Sc", 0.0136, 0.1571, 0.6579], ["O", 0.4363, 0.857, 0.798], ["O", 0.0009, 0.3227, 0.6806], ["Sc", 0.3387, 0.8354, 0.6585], ["O", 0.6483, 0.103, 0.8458], ["O", 0.8455, 0.1648, 0.9001], ["O", 0.6768, 0.8428, 0.9036], ["O", 0.9914, 0.0235, 0.9599], ["O", 0.9793, 0.6089, 0.736], ["O", 0.0156, 0.5268, 0.9559], ["Sc", 0.8255, 0.8528, 0.9375], ["Sc", 0.4871, 0.4575, 0.822], ["N", 0.4012, 0.6106, 0.9089], ["O", 0.1831, 0.1654, 0.6796], ["Sc", 0.788, 0.773, 0.8308], ["O", 0.3481, 0.1784, 0.6354], ["O", 0.1839, 0.3351, 0.6359], ["O", 0.079, 0.3502, 0.7854], ["O", 0.0119, 0.4755, 0.6338], ["O", 0.3267, 0.2719, 0.9088], ["O", 0.6886, 0.3353, 0.6341], ["O", 0.8591, 0.5144, 0.6799], ["Hf", 0.8446, 0.3466, 0.6607], ["O", 0.2003, 0.6665, 0.6842], ["Sc", 0.3623, 0.6666, 0.7206], ["Sc", 0.0114, 0.6626, 0.8228], ["Sc", 0.4409, 0.2454, 0.7704], ["O", 0.5176, 0.1372, 0.7436], ["O", 0.195, 0.8484, 0.6342], ["Sc", 0.6742, 0.0171, 0.8841], ["Sc", 0.3113, 0.8943, 0.7721], ["Hf", 0.3128, 0.9212, 0.9379], ["O", 0.1257, 0.8285, 0.9611], ["Hf", 0.684, 0.0058, 0.6585], ["N", 0.4553, 0.2858, 0.8407], ["O", 0.3657, 0.8371, 0.7335], ["O", 0.9714, 0.8001, 0.8465], ["O", 0.4565, 0.7921, 0.853]]}, "structure_after_r2scan": {"lattice_angstrom": [[9.567, 5.524, 0.0], [-9.567, 5.524, 0.0], [0.0, 0.0, 47.084]], "sites_fractional": [["Ga", 0.0014, 0.4994, 0.5958], ["Ga", 0.1677, 0.8335, 0.5958], ["Ga", 0.0023, 0.9992, 0.5958], ["Ga", 0.1691, 0.3333, 0.5961], ["Ga", 0.3341, 0.6675, 0.5955], ["Ga", 0.3353, 0.1685, 0.5961], ["Ga", 0.5031, 0.5019, 0.5958], ["Ga", 0.667, 0.8334, 0.5946], ["Ga", 0.5017, 0.0004, 0.5951], ["Ga", 0.6716, 0.3367, 0.5954], ["Ga", 0.8342, 0.6671, 0.5964], ["Ga", 0.8363, 0.1668, 0.5946], ["N", 0.1673, 0.6668, 0.5825], ["N", 0.3353, 0.0022, 0.5824], ["N", 0.1695, 0.1681, 0.5823], ["N", 0.3347, 0.5004, 0.5827], ["N", 0.4991, 0.8335, 0.5816], ["N", 0.503, 0.3349, 0.5827], ["N", 0.6669, 0.6672, 0.5818], ["N", 0.8358, 0.9997, 0.5822], ["N", 0.6692, 0.1677, 0.5822], ["N", 0.8369, 0.501, 0.5819], ["N", 0.0019, 0.8335, 0.5824], ["N", 0.0033, 0.3328, 0.5821], ["Ga", 0.1666, 0.6668, 0.5409], ["Ga", 0.3335, 0.0004, 0.5409], ["Ga", 0.1671, 0.167, 0.5409], ["Ga", 0.3335, 0.5, 0.541], ["Ga", 0.4997, 0.8333, 0.5405], ["Ga", 0.5004, 0.3336, 0.541], ["Ga", 0.6668, 0.6666, 0.5407], ["Ga", 0.834, 0.9999, 0.5407], ["Ga", 0.6669, 0.1669, 0.5407], ["Ga", 0.834, 0.5004, 0.5408], ["Ga", 0.0001, 0.8332, 0.541], ["Ga", 0.0008, 0.3335, 0.5407], ["N", 0.0, 0.5, 0.5271], ["N", 0.1667, 0.8333, 0.5271], ["N", 0.0, 0.0, 0.5271], ["N", 0.1667, 0.3333, 0.5271], ["N", 0.3333, 0.6667, 0.5271], ["N", 0.3333, 0.1667, 0.5271], ["N", 0.5, 0.5, 0.5271], ["N", 0.6667, 0.8333, 0.5271], ["N", 0.5, 0.0, 0.5271], ["N", 0.6667, 0.3333, 0.5271], ["N", 0.8333, 0.6667, 0.5271], ["N", 0.8333, 0.1667, 0.5271], ["Ga", 0.0, 0.5, 0.4856], ["Ga", 0.1667, 0.8333, 0.4856], ["Ga", 0.0, 0.0, 0.4856], ["Ga", 0.1667, 0.3333, 0.4856], ["Ga", 0.3333, 0.6667, 0.4856], ["Ga", 0.3333, 0.1667, 0.4856], ["Ga", 0.5, 0.5, 0.4856], ["Ga", 0.6667, 0.8333, 0.4856], ["Ga", 0.5, 0.0, 0.4856], ["Ga", 0.6667, 0.3333, 0.4856], ["Ga", 0.8333, 0.6667, 0.4856], ["Ga", 0.8333, 0.1667, 0.4856], ["N", 0.1667, 0.6667, 0.472], ["N", 0.3333, 1.0, 0.472], ["N", 0.1667, 0.1667, 0.472], ["N", 0.3333, 0.5, 0.472], ["N", 0.5, 0.8333, 0.472], ["N", 0.5, 0.3333, 0.472], ["N", 0.6667, 0.6667, 0.472], ["N", 0.8333, 1.0, 0.472], ["N", 0.6667, 0.1667, 0.472], ["N", 0.8333, 0.5, 0.472], ["N", 0.0, 0.8333, 0.472], ["N", 1.0, 0.3333, 0.472], ["Ga", 0.1667, 0.6667, 0.4304], ["Ga", 0.3333, 1.0, 0.4304], ["Ga", 0.1667, 0.1667, 0.4304], ["Ga", 0.3333, 0.5, 0.4304], ["Ga", 0.5, 0.8333, 0.4304], ["Ga", 0.5, 0.3333, 0.4304], ["Ga", 0.6667, 0.6667, 0.4304], ["Ga", 0.8333, 1.0, 0.4304], ["Ga", 0.6667, 0.1667, 0.4304], ["Ga", 0.8333, 0.5, 0.4304], ["Ga", 0.0, 0.8333, 0.4304], ["Ga", 1.0, 0.3333, 0.4304], ["N", 0.0, 0.5, 0.4168], ["N", 0.1667, 0.8333, 0.4168], ["N", 0.0, 0.0, 0.4168], ["N", 0.1667, 0.3333, 0.4168], ["N", 0.3333, 0.6667, 0.4168], ["N", 0.3333, 0.1667, 0.4168], ["N", 0.5, 0.5, 0.4168], ["N", 0.6667, 0.8333, 0.4168], ["N", 0.5, 0.0, 0.4168], ["N", 0.6667, 0.3333, 0.4168], ["N", 0.8333, 0.6667, 0.4168], ["N", 0.8333, 0.1667, 0.4168], ["Ga", 0.0, 0.5, 0.3753], ["Ga", 0.1667, 0.8333, 0.3753], ["Ga", 0.0, 0.0, 0.3753], ["Ga", 0.1667, 0.3333, 0.3753], ["Ga", 0.3333, 0.6667, 0.3753], ["Ga", 0.3333, 0.1667, 0.3753], ["Ga", 0.5, 0.5, 0.3753], ["Ga", 0.6667, 0.8333, 0.3753], ["Ga", 0.5, 0.0, 0.3753], ["Ga", 0.6667, 0.3333, 0.3753], ["Ga", 0.8333, 0.6667, 0.3753], ["Ga", 0.8333, 0.1667, 0.3753], ["N", 0.1667, 0.6667, 0.3617], ["N", 0.3333, 1.0, 0.3617], ["N", 0.1667, 0.1667, 0.3617], ["N", 0.3333, 0.5, 0.3617], ["N", 0.5, 0.8333, 0.3617], ["N", 0.5, 0.3333, 0.3617], ["N", 0.6667, 0.6667, 0.3617], ["N", 0.8333, 1.0, 0.3617], ["N", 0.6667, 0.1667, 0.3617], ["N", 0.8333, 0.5, 0.3617], ["N", 0.0, 0.8333, 0.3617], ["N", 1.0, 0.3333, 0.3617], ["H", 0.3333, 1.0, 0.34], ["H", 0.1667, 0.1667, 0.34], ["H", 0.3333, 0.5, 0.34], ["H", 0.5, 0.8333, 0.34], ["H", 0.6667, 0.6667, 0.34], ["H", 0.6667, 0.1667, 0.34], ["H", 0.8333, 0.5, 0.34], ["H", 0.0, 0.8333, 0.34], ["H", 1.0, 0.3333, 0.34], ["Ga", 0.0012, 0.4975, 0.9976], ["Ga", 0.1558, 0.8268, 0.0007], ["Ga", 0.9963, 0.0024, 0.9991], ["Ga", 0.169, 0.3357, 0.9988], ["Ga", 0.3349, 0.6829, 0.9988], ["Ga", 0.3326, 0.156, 0.9964], ["Ga", 0.5011, 0.5019, 0.9997], ["Ga", 0.6672, 0.835, 0.9975], ["Ga", 0.4916, 0.9891, 0.0045], ["Ga", 0.6632, 0.3321, 0.0058], ["Ga", 0.8297, 0.6695, 0.9995], ["Ga", 0.8311, 0.1672, 0.0004], ["N", 0.1599, 0.6632, 0.014], ["N", 0.3267, 0.9915, 0.0147], ["N", 0.1696, 0.1674, 0.012], ["N", 0.3338, 0.5084, 0.0118], ["N", 0.5063, 0.8337, 0.0157], ["N", 0.4942, 0.3282, 0.0133], ["N", 0.6646, 0.6665, 0.0138], ["N", 0.8321, 0.0017, 0.0138], ["N", 0.6587, 0.1622, 0.0139], ["N", 0.8332, 0.4993, 0.0123], ["N", 0.9952, 0.8358, 0.0141], ["N", 0.0019, 0.3344, 0.0133], ["Ga", 0.1662, 0.6662, 0.0547], ["Ga", 0.3313, 0.9991, 0.0556], ["Ga", 0.1669, 0.1667, 0.0539], ["Ga", 0.3329, 0.5013, 0.0539], ["Ga", 0.5011, 0.8319, 0.056], ["Ga", 0.4972, 0.3324, 0.0552], ["Ga", 0.6664, 0.6673, 0.0546], ["Ga", 0.8328, 0.9991, 0.0546], ["Ga", 0.6667, 0.1656, 0.0561], ["Ga", 0.8359, 0.5022, 0.0549], ["Ga", 0.9992, 0.8343, 0.055], ["Ga", 0.0016, 0.3345, 0.0545], ["N", 0.0, 0.5, 0.0688], ["N", 0.1667, 0.8333, 0.0688], ["N", 0.0, 0.0, 0.0688], ["N", 0.1667, 0.3333, 0.0688], ["N", 0.3333, 0.6667, 0.0688], ["N", 0.3333, 0.1667, 0.0688], ["N", 0.5, 0.5, 0.0688], ["N", 0.6667, 0.8333, 0.0688], ["N", 0.5, 0.0, 0.0688], ["N", 0.6667, 0.3333, 0.0688], ["N", 0.8333, 0.6667, 0.0688], ["N", 0.8333, 0.1667, 0.0688], ["Ga", 0.0, 0.5, 0.1103], ["Ga", 0.1667, 0.8333, 0.1103], ["Ga", 0.0, 0.0, 0.1103], ["Ga", 0.1667, 0.3333, 0.1103], ["Ga", 0.3333, 0.6667, 0.1103], ["Ga", 0.3333, 0.1667, 0.1103], ["Ga", 0.5, 0.5, 0.1103], ["Ga", 0.6667, 0.8333, 0.1103], ["Ga", 0.5, 0.0, 0.1103], ["Ga", 0.6667, 0.3333, 0.1103], ["Ga", 0.8333, 0.6667, 0.1103], ["Ga", 0.8333, 0.1667, 0.1103], ["N", 0.1667, 0.6667, 0.1239], ["N", 0.3333, 1.0, 0.1239], ["N", 0.1667, 0.1667, 0.1239], ["N", 0.3333, 0.5, 0.1239], ["N", 0.5, 0.8333, 0.1239], ["N", 0.5, 0.3333, 0.1239], ["N", 0.6667, 0.6667, 0.1239], ["N", 0.8333, 1.0, 0.1239], ["N", 0.6667, 0.1667, 0.1239], ["N", 0.8333, 0.5, 0.1239], ["N", 0.0, 0.8333, 0.1239], ["N", 1.0, 0.3333, 0.1239], ["Ga", 0.1667, 0.6667, 0.1655], ["Ga", 0.3333, 1.0, 0.1655], ["Ga", 0.1667, 0.1667, 0.1655], ["Ga", 0.3333, 0.5, 0.1655], ["Ga", 0.5, 0.8333, 0.1655], ["Ga", 0.5, 0.3333, 0.1655], ["Ga", 0.6667, 0.6667, 0.1655], ["Ga", 0.8333, 1.0, 0.1655], ["Ga", 0.6667, 0.1667, 0.1655], ["Ga", 0.8333, 0.5, 0.1655], ["Ga", 0.0, 0.8333, 0.1655], ["Ga", 1.0, 0.3333, 0.1655], ["N", 0.0, 0.5, 0.1791], ["N", 0.1667, 0.8333, 0.1791], ["N", 0.0, 0.0, 0.1791], ["N", 0.1667, 0.3333, 0.1791], ["N", 0.3333, 0.6667, 0.1791], ["N", 0.3333, 0.1667, 0.1791], ["N", 0.5, 0.5, 0.1791], ["N", 0.6667, 0.8333, 0.1791], ["N", 0.5, 0.0, 0.1791], ["N", 0.6667, 0.3333, 0.1791], ["N", 0.8333, 0.6667, 0.1791], ["N", 0.8333, 0.1667, 0.1791], ["Ga", 0.0, 0.5, 0.2206], ["Ga", 0.1667, 0.8333, 0.2206], ["Ga", 0.0, 0.0, 0.2206], ["Ga", 0.1667, 0.3333, 0.2206], ["Ga", 0.3333, 0.6667, 0.2206], ["Ga", 0.3333, 0.1667, 0.2206], ["Ga", 0.5, 0.5, 0.2206], ["Ga", 0.6667, 0.8333, 0.2206], ["Ga", 0.5, 0.0, 0.2206], ["Ga", 0.6667, 0.3333, 0.2206], ["Ga", 0.8333, 0.6667, 0.2206], ["Ga", 0.8333, 0.1667, 0.2206], ["N", 0.1667, 0.6667, 0.2342], ["N", 0.3333, 1.0, 0.2342], ["N", 0.1667, 0.1667, 0.2342], ["N", 0.3333, 0.5, 0.2342], ["N", 0.5, 0.8333, 0.2342], ["N", 0.5, 0.3333, 0.2342], ["N", 0.6667, 0.6667, 0.2342], ["N", 0.8333, 1.0, 0.2342], ["N", 0.6667, 0.1667, 0.2342], ["N", 0.8333, 0.5, 0.2342], ["N", 0.0, 0.8333, 0.2342], ["N", 1.0, 0.3333, 0.2342], ["H", 0.3333, 1.0, 0.2559], ["H", 0.1667, 0.1667, 0.2559], ["H", 0.3333, 0.5, 0.2559], ["H", 0.5, 0.8333, 0.2559], ["H", 0.6667, 0.6667, 0.2559], ["H", 0.6667, 0.1667, 0.2559], ["H", 0.8333, 0.5, 0.2559], ["H", 0.0, 0.8333, 0.2559], ["H", 1.0, 0.3333, 0.2559], ["Sc", 0.3044, 0.6882, 0.8239], ["N", 0.6761, 0.1677, 0.6817], ["O", 0.5121, 0.345, 0.6787], ["Sc", 0.7032, 0.8246, 0.7143], ["Sc", 0.4671, 0.6291, 0.8747], ["Sc", 0.0103, 0.8672, 0.8834], ["Sc", 0.1382, 0.3168, 0.8262], ["O", 0.3275, 0.0653, 0.7931], ["O", 0.0363, 0.3037, 0.9085], ["O", 0.659, 0.6814, 0.6826], ["Sc", 0.1357, 0.4955, 0.9262], ["N", 0.1112, 0.7044, 0.7852], ["O", 0.1362, 0.6632, 0.9098], ["O", 0.8381, 0.701, 0.7943], ["Sc", 0.1399, 0.069, 0.7229], ["O", 0.1878, 0.9336, 0.9088], ["O", 0.6225, 0.7597, 0.801], ["Sc", 0.6816, 0.17, 0.7647], ["O", 0.8392, 0.1622, 0.6348], ["N", 0.3624, 0.7862, 0.9646], ["Sc", 0.6935, 0.538, 0.6626], ["Sc", 0.0214, 0.6783, 0.6971], ["O", 0.0231, 0.0158, 0.6347], ["Sc", 0.7851, 0.2542, 0.8234], ["O", 0.8899, 0.72, 0.9082], ["O", 0.5108, 0.8403, 0.6828], ["Hf", 0.3505, 0.3962, 0.9356], ["Sc", 0.2757, 0.8183, 0.8801], ["O", 0.1549, 0.6824, 0.8463], ["N", 0.6661, 0.8366, 0.9582], ["Sc", 0.2878, 0.1612, 0.8689], ["O", 0.8146, 0.7784, 0.7402], ["O", 0.0287, 0.1633, 0.7363], ["Hf", 0.9701, 0.7577, 0.7615], ["O", 0.508, 0.0031, 0.6349], ["Sc", 0.5111, 0.6747, 0.6578], ["O", 0.5393, 0.4606, 0.7811], ["O", 0.2951, 0.9858, 0.8577], ["O", 0.5336, 0.6941, 0.7363], ["O", 0.1351, 0.9349, 0.7515], ["O", 0.7597, 0.1056, 0.7954], ["Sc", 0.4497, 0.1025, 0.8278], ["Sc", 0.9059, 0.1436, 0.9357], ["O", 0.339, 0.5087, 0.6814], ["O", 0.593, 0.5948, 0.8496], ["O", 0.8354, 0.0194, 0.6847], ["O", 0.064, 0.876, 0.6928], ["Hf", 0.1873, 0.3251, 0.7589], ["O", 0.685, 0.0247, 0.732], ["N", 0.4454, 0.9018, 0.9102], ["O", 0.3112, 0.5069, 0.8363], ["O", 0.8163, 0.6546, 0.6338], ["O", 0.8364, 0.682, 0.9611], ["Sc", 0.158, 0.0668, 0.9343], ["Hf", 0.4903, 0.7658, 0.9341], ["O", 0.3601, 0.0055, 0.6811], ["Sc", 0.1628, 0.9871, 0.659], ["O", 0.2695, 0.3039, 0.7948], ["O", 0.1808, 0.3399, 0.9589], ["O", 0.3305, 0.6663, 0.6354], ["Sc", 0.8692, 0.1817, 0.7173], ["Sc", 0.5002, 0.0056, 0.7152], ["Sc", 0.9533, 0.1566, 0.8759], ["O", 0.9727, 0.002, 0.9053], ["O", 0.9534, 0.2785, 0.8444], ["Sc", 0.9873, 0.6646, 0.938], ["O", 0.497, 0.5021, 0.6359], ["Sc", 0.6247, 0.9339, 0.8164], ["O", 0.2018, 0.5054, 0.7437], ["Hf", 0.0128, 0.4906, 0.7687], ["Hf", 0.3458, 0.3407, 0.6637], ["O", 0.7516, 0.9274, 0.8479], ["Sc", 0.5115, 0.1772, 0.66], ["Sc", 0.1662, 0.499, 0.6602], ["O", 0.6469, 0.8404, 0.6332], ["O", 0.8236, 0.1999, 0.9635], ["Sc", 0.6451, 0.6586, 0.7695], ["O", 0.2977, 0.2403, 0.7399], ["O", 0.1188, 0.1654, 0.8537], ["O", 0.6105, 0.2358, 0.7965], ["O", 0.8967, 0.4563, 0.8041], ["N", 0.3365, 0.1057, 0.9583], ["O", 0.5054, 0.4789, 0.9616], ["O", 0.8628, 0.3167, 0.7454], ["Sc", 0.0056, 0.1554, 0.659], ["O", 0.4215, 0.8723, 0.8016], ["O", 0.9943, 0.3228, 0.6815], ["Sc", 0.3313, 0.8332, 0.6588], ["O", 0.6195, 0.0852, 0.8449], ["O", 0.7817, 0.0899, 0.9013], ["O", 0.619, 0.7806, 0.8991], ["O", 0.9808, 0.0124, 0.9595], ["O", 0.9674, 0.6095, 0.7362], ["O", 0.0161, 0.5145, 0.9583], ["Sc", 0.8094, 0.8163, 0.9347], ["Sc", 0.46, 0.4408, 0.822], ["N", 0.3558, 0.5601, 0.9154], ["O", 0.1758, 0.1658, 0.6812], ["Sc", 0.7579, 0.76, 0.8326], ["O", 0.3414, 0.1776, 0.6361], ["O", 0.1761, 0.3333, 0.6366], ["O", 0.0726, 0.3639, 0.7881], ["O", 0.0049, 0.4749, 0.6345], ["O", 0.2886, 0.2363, 0.9091], ["O", 0.6806, 0.3355, 0.635], ["O", 0.8489, 0.5102, 0.6809], ["Hf", 0.8371, 0.3451, 0.6615], ["O", 0.1937, 0.6652, 0.6851], ["Sc", 0.3503, 0.6614, 0.7207], ["Sc", 0.991, 0.654, 0.8224], ["Sc", 0.4349, 0.2419, 0.7724], ["O", 0.4938, 0.1227, 0.7453], ["O", 0.1872, 0.8473, 0.635], ["Sc", 0.6177, 0.958, 0.8804], ["Sc", 0.2983, 0.8973, 0.7721], ["Hf", 0.3218, 0.9237, 0.9418], ["O", 0.1255, 0.8242, 0.9617], ["Hf", 0.6771, 0.005, 0.6592], ["N", 0.4384, 0.2734, 0.842], ["O", 0.3544, 0.831, 0.7345], ["O", 0.9374, 0.7721, 0.8467], ["O", 0.4357, 0.781, 0.8566]]}, "definitions": "The barrier for holes is the channel's valence edge less the insulator's, and that for electrons is the insulator's conduction edge less the channel's. By our own rule, the glass's valence edge passes over one filled level for every 20 anions, which in oxides usually puts it 0.2 to 0.7 eV under the highest, and with nitrogen can put it further. Its conduction edge passes over up to as many empty levels that are spread over fewer than ten atoms.", "run_times": ["r²SCAN and HSE06 on the channel's crystal (4 atoms): 11 s on 16 vCPUs (Intel Xeon).", "melt, quench and vibrations of the glass with PET-MAD, 6 runs (101 atoms): 1,634 to 2,618 s each on 4 vCPUs (AMD EPYC).", "r²SCAN relaxation of the glass in the DFT code, 6 runs (101 atoms): 165 to 549 s each on 16 vCPUs (Intel Xeon).", "levels of the glass in the DFT code, once with HSE06 and twice with dielectric-dependent PBE0, 6 runs (101 atoms): 316 to 961 s each on 16 vCPUs (Intel Xeon).", "melt and quench of the insulator on the channel with PET-MAD, 10 runs (290 atoms): 712 to 1,581 s each on 16 vCPUs (AMD EPYC, Intel Xeon).", "r²SCAN relaxation of the stack in the DFT code, 10 runs (380 atoms): 387 to 1,246 s each on 16 vCPUs (Intel Xeon)."]}